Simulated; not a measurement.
{"formula": "Mg5InAl2", "space_group": "I4/mcm", "property": "plasma frequency and Fermi velocity", "method": {"name": "r²SCAN", "program": "The DFT code and BoltzTraP2 26.3.1", "known_error": "In our tests on 28 metals, its plasma frequencies missed the measured ones by 13% in the median and were mostly too high, most of all in the magnets Fe and FeSn, at 1.7 and 2.6 times the measured."}, "notes": ["BoltzTraP2 interpolated the bands from 1183 irreducible k-points. The sums over the Fermi surface are at 300 K, without spin–orbit coupling. The plasma frequency is Drude's, unscreened. All electrons are taken to have one mean free path λ, which isn't calculated. Correlations that make electrons heavier are left out."], "structure": {"cell": {"a": 7.209, "c": 13.446}, "sites": [["Mg", "4c", 0, 0, 0], ["Mg", "16l", 0.1629, 0.6629, 0.1502], ["In", "4a", 0, 0, 0.25], ["Al", "8h", 0.3718, 0.8718, 0]], "relaxed_in": "r²SCAN", "starting_structure": "a calculated one from the Alexandria database"}, "values": {"plasma_frequency_eV": 5.41, "rms_fermi_velocity_1e5_m_per_s": 8.28, "resistivity_times_mean_free_path_1e-16_ohm_m2": 14.8, "lowest_plasma_frequency_eV": 5.31, "highest_plasma_frequency_eV": 5.6, "resistivity_times_mean_free_path_along_best_axis_1e-16_ohm_m2": 14.8, "resistivity_times_mean_free_path_along_worst_axis_1e-16_ohm_m2": 14.8}, "ground_state": {"method": "r²SCAN", "program": "dft", "energy_above_hull_meV_per_atom": 83, "magnetic_order": "none"}, "notes_on_the_results": {"notes": ["The plasma frequency is 5.31 eV in the ab plane and 5.60 along c, with a root mean square of 5.41. On their own k-mesh, these sums have 0.36 states per eV and atom at the Fermi level."]}, "run_times": {"this_property": ["r²SCAN single point with band energies, 9 runs (16 atoms, 147 k-points): from 7 s (bands at 30 k-points) to 35 s (bands at 1,183 k-points) on 16 vCPUs (AMD EPYC), summing to 3.0 min.", "BoltzTraP2, band interpolation and Boltzmann transport, 5 runs (16 atoms): from 7 s (9 bands, 180 irreducible k-points) to 18 s (9 bands, 1,183 irreducible k-points) on 4 vCPUs, summing to 53 s.", "Together these used 52 vCPU-minutes."]}}